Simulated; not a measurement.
{"material": "amorphous Ge₀.₉Be₀.₁O₁.₉ on 4H-SiC", "family": "amorphous insulators on GaN and silicon carbide", "design": {"channel": "4H-SiC", "host": "Ge", "guest": "Be", "share": 0.1, "nitrogen": 0}, "what": "one periodic stack of amorphous Ge₀.₉Be₀.₁O₁.₉ and 4H-SiC(0001), with two interfaces", "formula": "Be4C120Ge34H24O84Si120", "method": "Quenched from the melt with the learned potential PET-MAD, and partly relaxed in r²SCAN with the channel's inner planes held. The barriers use this stack's line-up, HSE06 edges for the channel, and dielectric-dependent PBE0 edges for the vibrating glass. The channel is two mirrored halves, whose backs are capped with hydrogen and face each other across a gap.", "check_against_measurements": {"summary": "Barriers for holes were compared with 18 photoemission values from three groups, mostly of simple oxides on GaN. A change of insulator within one group's values was 0.63 eV off, against 1.03 eV for predicting no change, but among the metal oxides alone it was hardly better than predicting no change. Barriers for electrons failed the same check (1.6 eV off, no better than no change), and oxynitrides, the interface's own dipole and the other properties are unchecked.", "properties": {"barrier for holes": {"bar": "missed, with an error in a change of 0.63 eV, where 0.5 was allowed and predicting no change gives 1.03", "least_change_taken_as_resolved": "0.65 eV"}}, "failed": {"barrier for electrons": "an error in a change of 1.63 eV, against a bar of 0.50 and 1.60 for predicting no change"}}, "known_limit": "Against 12 measured cases on GaN and SiC, ten of this method's conduction edges were within about 0.8 eV, as often high as low. MgO's was about 3 eV too low, and that of an oxide of Al and Ti 1.5 eV too high. So a change in the barrier for electrons between insulators was no better than predicting none.", "caveats": ["By our own rule, a cell is partly crystallised if its cations' strongest Bragg peak is over half a perfect crystal's. Glassy ones have 0.15 to 0.4 of it, and some lie between.", "The hybrid's gaps of these glasses can miss those of real films by about 2 eV either way. Silica's is 9.9 eV against a measured 8.9 (Afanas'ev and Stesmans, 2000), and MgO's barriers on GaN are 2.3 eV for holes and 0.1 for electrons, against a measured 1.2 and 2.8 (Supardan and colleagues, 2019)."], "quench_ps": 14.1, "partly_crystallised": false, "strongest_bragg_peak_of_the_cations": 0.202, "barriers_ev": {"electrons": -0.445, "holes": 4.058}, "r2scan_gap_at_one_k_point_ev": 1.442, "largest_force_left_ev_angstrom": 0.087, "structure_from_learned_potential": {"lattice_angstrom": [[9.228, 5.328, 0.0], [-9.228, 5.328, 0.0], [0.0, 0.0, 47.537]], "sites_fractional": [["Si", 0.999, 0.5091, 0.5767], ["Si", 0.1617, 0.8338, 0.5771], ["Si", 0.0005, 0.0047, 0.5746], ["Si", 0.1673, 0.3377, 0.5761], ["Si", 0.3281, 0.6701, 0.5789], ["Si", 0.3337, 0.1718, 0.5764], ["Si", 0.4993, 0.5044, 0.5762], ["Si", 0.6687, 0.8397, 0.5767], ["Si", 0.507, 0.0131, 0.5801], ["Si", 0.6693, 0.3402, 0.5756], ["Si", 0.8313, 0.6717, 0.575], ["Si", 0.8353, 0.1692, 0.5752], ["C", 0.1671, 0.671, 0.5631], ["C", 0.3347, 0.0033, 0.5658], ["C", 0.1683, 0.1717, 0.5625], ["C", 0.333, 0.5062, 0.5636], ["C", 0.4984, 0.8393, 0.5662], ["C", 0.5006, 0.3376, 0.5629], ["C", 0.664, 0.6707, 0.5633], ["C", 0.8331, 0.0031, 0.5616], ["C", 0.6685, 0.1717, 0.5633], ["C", 0.8328, 0.5051, 0.5622], ["C", 0.9997, 0.8374, 0.5622], ["C", 0.0011, 0.3398, 0.5641], ["Si", 0.167, 0.6673, 0.5238], ["Si", 0.3339, 0.0003, 0.5246], ["Si", 0.1672, 0.1676, 0.5233], ["Si", 0.3332, 0.5015, 0.5239], ["Si", 0.4992, 0.8347, 0.5249], ["Si", 0.5, 0.3341, 0.5235], ["Si", 0.6659, 0.6673, 0.5236], ["Si", 0.833, 0.0001, 0.5229], ["Si", 0.6664, 0.1668, 0.5237], ["Si", 0.8334, 0.5007, 0.5232], ["Si", 0.0001, 0.8338, 0.5232], ["Si", 0.0004, 0.3347, 0.5238], ["C", 0.1667, 0.5, 0.5104], ["C", 0.3333, 0.8333, 0.5104], ["C", 0.1667, 1.0, 0.5104], ["C", 0.3333, 0.3333, 0.5104], ["C", 0.5, 0.6667, 0.5104], ["C", 0.5, 0.1667, 0.5104], ["C", 0.6667, 0.5, 0.5104], ["C", 0.8333, 0.8333, 0.5104], ["C", 0.6667, 1.0, 0.5104], ["C", 0.8333, 0.3333, 0.5104], ["C", 0.0, 0.6667, 0.5104], ["C", 0.0, 0.1667, 0.5104], ["Si", 0.1667, 0.5, 0.4706], ["Si", 0.3333, 0.8333, 0.4706], ["Si", 0.1667, 1.0, 0.4706], ["Si", 0.3333, 0.3333, 0.4706], ["Si", 0.5, 0.6667, 0.4706], ["Si", 0.5, 0.1667, 0.4706], ["Si", 0.6667, 0.5, 0.4706], ["Si", 0.8333, 0.8333, 0.4706], ["Si", 0.6667, 1.0, 0.4706], ["Si", 0.8333, 0.3333, 0.4706], ["Si", 0.0, 0.6667, 0.4706], ["Si", 0.0, 0.1667, 0.4706], ["C", 0.1667, 0.6667, 0.4573], ["C", 0.3333, 0.0, 0.4573], ["C", 0.1667, 0.1667, 0.4573], ["C", 0.3333, 0.5, 0.4573], ["C", 0.5, 0.8333, 0.4573], ["C", 0.5, 0.3333, 0.4573], ["C", 0.6667, 0.6667, 0.4573], ["C", 0.8333, 0.0, 0.4573], ["C", 0.6667, 0.1667, 0.4573], ["C", 0.8333, 0.5, 0.4573], ["C", 0.0, 0.8333, 0.4573], ["C", 0.0, 0.3333, 0.4573], ["Si", 0.1667, 0.6667, 0.4176], ["Si", 0.3333, 0.0, 0.4176], ["Si", 0.1667, 0.1667, 0.4176], ["Si", 0.3333, 0.5, 0.4176], ["Si", 0.5, 0.8333, 0.4176], ["Si", 0.5, 0.3333, 0.4176], ["Si", 0.6667, 0.6667, 0.4176], ["Si", 0.8333, 0.0, 0.4176], ["Si", 0.6667, 0.1667, 0.4176], ["Si", 0.8333, 0.5, 0.4176], ["Si", 0.0, 0.8333, 0.4176], ["Si", 0.0, 0.3333, 0.4176], ["C", 1.0, 0.5, 0.4045], ["C", 0.1667, 0.8333, 0.4045], ["C", 0.0, 0.0, 0.4045], ["C", 0.1667, 0.3333, 0.4045], ["C", 0.3333, 0.6667, 0.4045], ["C", 0.3333, 0.1667, 0.4045], ["C", 0.5, 0.5, 0.4045], ["C", 0.6667, 0.8333, 0.4045], ["C", 0.5, 1.0, 0.4045], ["C", 0.6667, 0.3333, 0.4045], ["C", 0.8333, 0.6667, 0.4045], ["C", 0.8333, 0.1667, 0.4045], ["Si", 1.0, 0.5, 0.3646], ["Si", 0.1667, 0.8333, 0.3646], ["Si", 0.0, 0.0, 0.3646], ["Si", 0.1667, 0.3333, 0.3646], ["Si", 0.3333, 0.6667, 0.3646], ["Si", 0.3333, 0.1667, 0.3646], ["Si", 0.5, 0.5, 0.3646], ["Si", 0.6667, 0.8333, 0.3646], ["Si", 0.5, 1.0, 0.3646], ["Si", 0.6667, 0.3333, 0.3646], ["Si", 0.8333, 0.6667, 0.3646], ["Si", 0.8333, 0.1667, 0.3646], ["C", 0.1667, 0.6667, 0.3514], ["C", 0.3333, 0.0, 0.3514], ["C", 0.1667, 0.1667, 0.3514], ["C", 0.3333, 0.5, 0.3514], ["C", 0.5, 0.8333, 0.3514], ["C", 0.5, 0.3333, 0.3514], ["C", 0.6667, 0.6667, 0.3514], ["C", 0.8333, 0.0, 0.3514], ["C", 0.6667, 0.1667, 0.3514], ["C", 0.8333, 0.5, 0.3514], ["C", 0.0, 0.8333, 0.3514], ["C", 0.0, 0.3333, 0.3514], ["H", 0.1667, 0.6667, 0.3288], ["H", 0.3333, 0.0, 0.3288], ["H", 0.1667, 0.1667, 0.3288], ["H", 0.3333, 0.5, 0.3288], ["H", 0.5, 0.8333, 0.3288], ["H", 0.5, 0.3333, 0.3288], ["H", 0.6667, 0.6667, 0.3288], ["H", 0.8333, 0.0, 0.3288], ["H", 0.6667, 0.1667, 0.3288], ["H", 0.8333, 0.5, 0.3288], ["H", 0.0, 0.8333, 0.3288], ["H", 0.0, 0.3333, 0.3288], ["Si", 0.0016, 0.5049, 0.9989], ["Si", 0.1683, 0.8426, 0.0004], ["Si", 0.9973, 0.0028, 0.0012], ["Si", 0.1667, 0.337, 0.0013], ["Si", 0.3337, 0.6674, 0.0009], ["Si", 0.3352, 0.1698, 0.0016], ["Si", 0.4955, 0.4982, 0.0002], ["Si", 0.6614, 0.8306, 0.9998], ["Si", 0.5007, 0.9969, 0.9993], ["Si", 0.6647, 0.3356, 0.999], ["Si", 0.8381, 0.6701, 0.999], ["Si", 0.8297, 0.1673, 0.9978], ["C", 0.1676, 0.6721, 0.0124], ["C", 0.3362, 0.0025, 0.0136], ["C", 0.1662, 0.1688, 0.0141], ["C", 0.333, 0.5024, 0.0146], ["C", 0.4984, 0.8324, 0.0142], ["C", 0.5005, 0.3354, 0.0136], ["C", 0.6678, 0.6656, 0.012], ["C", 0.8296, 0.0003, 0.0126], ["C", 0.6644, 0.1681, 0.0122], ["C", 0.8337, 0.5015, 0.0124], ["C", 0.9999, 0.8363, 0.0139], ["C", 0.9975, 0.3355, 0.0124], ["Si", 0.1668, 0.6677, 0.0526], ["Si", 0.3341, 0.0002, 0.053], ["Si", 0.1665, 0.167, 0.0533], ["Si", 0.3335, 0.5006, 0.0535], ["Si", 0.4998, 0.8332, 0.0532], ["Si", 0.5004, 0.3337, 0.053], ["Si", 0.6672, 0.6665, 0.0523], ["Si", 0.8324, 0.0002, 0.0525], ["Si", 0.6663, 0.167, 0.0522], ["Si", 0.8333, 0.5, 0.0524], ["Si", 0.9997, 0.8335, 0.0531], ["Si", 0.9989, 0.3336, 0.0524], ["C", 0.1667, 0.5, 0.0661], ["C", 0.3333, 0.8333, 0.0661], ["C", 0.1667, 1.0, 0.0661], ["C", 0.3333, 0.3333, 0.0661], ["C", 0.5, 0.6667, 0.0661], ["C", 0.5, 0.1667, 0.0661], ["C", 0.6667, 0.5, 0.0661], ["C", 0.8333, 0.8333, 0.0661], ["C", 0.6667, 1.0, 0.0661], ["C", 0.8333, 0.3333, 0.0661], ["C", 0.0, 0.6667, 0.0661], ["C", 0.0, 0.1667, 0.0661], ["Si", 0.1667, 0.5, 0.1059], ["Si", 0.3333, 0.8333, 0.1059], ["Si", 0.1667, 1.0, 0.1059], ["Si", 0.3333, 0.3333, 0.1059], ["Si", 0.5, 0.6667, 0.1059], ["Si", 0.5, 0.1667, 0.1059], ["Si", 0.6667, 0.5, 0.1059], ["Si", 0.8333, 0.8333, 0.1059], ["Si", 0.6667, 1.0, 0.1059], ["Si", 0.8333, 0.3333, 0.1059], ["Si", 0.0, 0.6667, 0.1059], ["Si", 0.0, 0.1667, 0.1059], ["C", 0.1667, 0.6667, 0.1192], ["C", 0.3333, 0.0, 0.1192], ["C", 0.1667, 0.1667, 0.1192], ["C", 0.3333, 0.5, 0.1192], ["C", 0.5, 0.8333, 0.1192], ["C", 0.5, 0.3333, 0.1192], ["C", 0.6667, 0.6667, 0.1192], ["C", 0.8333, 0.0, 0.1192], ["C", 0.6667, 0.1667, 0.1192], ["C", 0.8333, 0.5, 0.1192], ["C", 0.0, 0.8333, 0.1192], ["C", 0.0, 0.3333, 0.1192], ["Si", 0.1667, 0.6667, 0.1589], ["Si", 0.3333, 0.0, 0.1589], ["Si", 0.1667, 0.1667, 0.1589], ["Si", 0.3333, 0.5, 0.1589], ["Si", 0.5, 0.8333, 0.1589], ["Si", 0.5, 0.3333, 0.1589], ["Si", 0.6667, 0.6667, 0.1589], ["Si", 0.8333, 0.0, 0.1589], ["Si", 0.6667, 0.1667, 0.1589], ["Si", 0.8333, 0.5, 0.1589], ["Si", 0.0, 0.8333, 0.1589], ["Si", 0.0, 0.3333, 0.1589], ["C", 1.0, 0.5, 0.172], ["C", 0.1667, 0.8333, 0.172], ["C", 0.0, 0.0, 0.172], ["C", 0.1667, 0.3333, 0.172], ["C", 0.3333, 0.6667, 0.172], ["C", 0.3333, 0.1667, 0.172], ["C", 0.5, 0.5, 0.172], ["C", 0.6667, 0.8333, 0.172], ["C", 0.5, 1.0, 0.172], ["C", 0.6667, 0.3333, 0.172], ["C", 0.8333, 0.6667, 0.172], ["C", 0.8333, 0.1667, 0.172], ["Si", 1.0, 0.5, 0.2119], ["Si", 0.1667, 0.8333, 0.2119], ["Si", 0.0, 0.0, 0.2119], ["Si", 0.1667, 0.3333, 0.2119], ["Si", 0.3333, 0.6667, 0.2119], ["Si", 0.3333, 0.1667, 0.2119], ["Si", 0.5, 0.5, 0.2119], ["Si", 0.6667, 0.8333, 0.2119], ["Si", 0.5, 1.0, 0.2119], ["Si", 0.6667, 0.3333, 0.2119], ["Si", 0.8333, 0.6667, 0.2119], ["Si", 0.8333, 0.1667, 0.2119], ["C", 0.1667, 0.6667, 0.2251], ["C", 0.3333, 0.0, 0.2251], ["C", 0.1667, 0.1667, 0.2251], ["C", 0.3333, 0.5, 0.2251], ["C", 0.5, 0.8333, 0.2251], ["C", 0.5, 0.3333, 0.2251], ["C", 0.6667, 0.6667, 0.2251], ["C", 0.8333, 0.0, 0.2251], ["C", 0.6667, 0.1667, 0.2251], ["C", 0.8333, 0.5, 0.2251], ["C", 0.0, 0.8333, 0.2251], ["C", 0.0, 0.3333, 0.2251], ["H", 0.1667, 0.6667, 0.2476], ["H", 0.3333, 0.0, 0.2476], ["H", 0.1667, 0.1667, 0.2476], ["H", 0.3333, 0.5, 0.2476], ["H", 0.5, 0.8333, 0.2476], ["H", 0.5, 0.3333, 0.2476], ["H", 0.6667, 0.6667, 0.2476], ["H", 0.8333, 0.0, 0.2476], ["H", 0.6667, 0.1667, 0.2476], ["H", 0.8333, 0.5, 0.2476], ["H", 0.0, 0.8333, 0.2476], ["H", 0.0, 0.3333, 0.2476], ["O", 0.6913, 0.8815, 0.806], ["O", 0.0972, 0.1428, 0.7163], ["Ge", 0.2401, 0.7582, 0.8992], ["Ge", 0.9277, 0.424, 0.6658], ["O", 0.008, 0.0092, 0.9667], ["O", 0.3292, 0.7493, 0.7184], ["O", 0.6904, 0.1321, 0.8191], ["O", 0.8446, 0.5147, 0.9184], ["O", 0.9959, 0.0138, 0.6086], ["Ge", 0.8506, 0.5555, 0.7871], ["O", 0.1438, 0.4605, 0.7892], ["O", 0.3807, 0.0275, 0.7298], ["O", 0.2707, 0.8764, 0.8705], ["O", 0.1041, 0.4622, 0.657], ["O", 0.659, 0.2755, 0.729], ["Ge", 0.2408, 0.4543, 0.8817], ["O", 0.0141, 0.5285, 0.9645], ["O", 0.4398, 0.6474, 0.7807], ["Ge", 0.0282, 0.9648, 0.73], ["O", 0.9341, 0.9816, 0.8946], ["Ge", 0.1682, 0.0277, 0.952], ["O", 0.7386, 0.5662, 0.727], ["Ge", 0.765, 0.0236, 0.8306], ["O", 0.1889, 0.5869, 0.8851], ["O", 0.6369, 0.8124, 0.9662], ["O", 0.8363, 0.157, 0.6096], ["Ge", 0.9721, 0.6766, 0.6279], ["O", 0.6805, 0.9595, 0.9221], ["O", 0.4207, 0.8303, 0.8246], ["O", 0.9956, 0.5307, 0.6104], ["O", 0.5431, 0.6661, 0.7225], ["O", 0.9206, 0.2138, 0.9115], ["O", 0.9263, 0.4357, 0.7031], ["Ge", 0.3903, 0.6378, 0.7042], ["O", 0.0769, 0.8542, 0.7103], ["Ge", 0.5143, 0.8217, 0.795], ["O", 0.584, 0.3167, 0.8331], ["Ge", 0.1226, 0.8727, 0.7851], ["Ge", 0.5443, 0.5638, 0.9001], ["O", 0.5545, 0.411, 0.911], ["Ge", 0.516, 0.8408, 0.944], ["O", 0.531, 0.0479, 0.6151], ["Ge", 0.1368, 0.8682, 0.6753], ["O", 0.1795, 0.3382, 0.6108], ["O", 0.6909, 0.9595, 0.8639], ["O", 0.9922, 0.8302, 0.6529], ["Be", 0.8542, 0.8406, 0.6631], ["O", 0.4014, 0.6641, 0.6679], ["Be", 0.0607, 0.2429, 0.8467], ["O", 0.5574, 0.2513, 0.6637], ["O", 0.6988, 0.2253, 0.9167], ["O", 0.3399, 0.6592, 0.9656], ["Be", 0.8267, 0.2708, 0.8954], ["O", 0.7351, 0.7116, 0.6775], ["O", 0.4698, 0.4806, 0.9663], ["Ge", 0.7345, 0.293, 0.8359], ["Be", 0.7786, 0.1366, 0.9339], ["Ge", 0.811, 0.4519, 0.7262], ["O", 0.8825, 0.4413, 0.8136], ["Ge", 0.3123, 0.4674, 0.7867], ["O", 0.2928, 0.3477, 0.7596], ["Ge", 0.3933, 0.2199, 0.6757], ["O", 0.8336, 0.324, 0.8656], ["O", 0.2035, 0.7877, 0.7669], ["O", 0.6708, 0.5107, 0.789], ["O", 0.1797, 0.1109, 0.92], ["O", 0.6551, 0.346, 0.9649], ["Ge", 0.7481, 0.9028, 0.8935], ["Ge", 0.3278, 0.492, 0.9485], ["Ge", 0.2698, 0.841, 0.8352], ["O", 0.337, 0.1887, 0.611], ["O", 0.4864, 0.4942, 0.6108], ["Ge", 0.8448, 0.0099, 0.6252], ["O", 0.9058, 0.4952, 0.7585], ["O", 0.2508, 0.4551, 0.7089], ["O", 0.2716, 0.0435, 0.6697], ["O", 0.1316, 0.4124, 0.8438], ["O", 0.8398, 0.8712, 0.7309], ["Ge", 0.0771, 0.498, 0.8198], ["O", 0.3359, 0.3335, 0.6613], ["O", 0.3151, 0.6661, 0.6136], ["O", 0.9442, 0.7393, 0.7936], ["O", 0.1764, 0.3533, 0.9675], ["O", 0.8292, 0.6741, 0.6091], ["O", 0.4599, 0.2222, 0.7761], ["O", 0.7027, 0.7201, 0.8909], ["O", 0.3294, 0.1622, 0.9672], ["Ge", 0.3582, 0.8679, 0.7456], ["O", 0.4657, 0.6319, 0.9245], ["Ge", 0.4843, 0.2063, 0.7404], ["O", 0.8894, 0.559, 0.657], ["Ge", 0.247, 0.3092, 0.7247], ["O", 0.4002, 0.8415, 0.9174], ["O", 0.1182, 0.6714, 0.8271], ["Ge", 0.2491, 0.6347, 0.6483], ["O", 0.1414, 0.2528, 0.8745], ["O", 0.512, 0.9262, 0.7667], ["O", 0.676, 0.346, 0.6099], ["O", 0.0948, 0.7532, 0.9176], ["O", 0.8572, 0.9851, 0.6599], ["Ge", 0.6399, 0.2122, 0.6349], ["Ge", 0.9694, 0.6353, 0.9427], ["O", 0.6884, 0.8573, 0.6108], ["Ge", 0.7192, 0.7078, 0.7127], ["O", 0.4206, 0.514, 0.8716], ["Ge", 0.3336, 0.3415, 0.6247], ["O", 0.1378, 0.8171, 0.6109], ["O", 0.7932, 0.2495, 0.6552], ["O", 0.1087, 0.9979, 0.7635], ["O", 0.3819, 0.3959, 0.812], ["O", 0.1636, 0.865, 0.9656], ["O", 0.95, 0.1254, 0.8292], ["O", 0.4986, 0.973, 0.9654], ["O", 0.8214, 0.1641, 0.9646], ["O", 0.1931, 0.7515, 0.6629], ["Ge", 0.6772, 0.3703, 0.9287], ["O", 0.8596, 0.679, 0.9643], ["Ge", 0.0546, 0.1599, 0.9065], ["Ge", 0.5178, 0.357, 0.8025], ["O", 0.225, 0.3918, 0.9176], ["O", 0.2291, 0.956, 0.815], ["O", 0.4004, 0.2761, 0.7135]]}, "structure_after_r2scan": {"lattice_angstrom": [[9.228, 5.328, 0.0], [-9.228, 5.328, 0.0], [0.0, 0.0, 47.537]], "sites_fractional": [["Si", 0.9987, 0.5034, 0.5763], ["Si", 0.1619, 0.8293, 0.577], ["Si", 0.0009, 0.0016, 0.5746], ["Si", 0.1693, 0.3343, 0.5766], ["Si", 0.3301, 0.6672, 0.5782], ["Si", 0.3344, 0.1675, 0.5762], ["Si", 0.5007, 0.5017, 0.5757], ["Si", 0.6681, 0.8349, 0.5761], ["Si", 0.5064, 0.0065, 0.5789], ["Si", 0.6689, 0.3355, 0.5758], ["Si", 0.8305, 0.6672, 0.5749], ["Si", 0.8339, 0.1644, 0.575], ["C", 0.1671, 0.667, 0.5631], ["C", 0.3341, 0.999, 0.5656], ["C", 0.1688, 0.1683, 0.5627], ["C", 0.3335, 0.503, 0.5636], ["C", 0.499, 0.8352, 0.5654], ["C", 0.5013, 0.3342, 0.563], ["C", 0.6648, 0.6676, 0.563], ["C", 0.8334, 0.9999, 0.5616], ["C", 0.6684, 0.1684, 0.5631], ["C", 0.8326, 0.5011, 0.5624], ["C", 0.9997, 0.8341, 0.5626], ["C", 0.0014, 0.335, 0.5646], ["Si", 0.167, 0.6666, 0.5237], ["Si", 0.3335, 0.9994, 0.5244], ["Si", 0.1673, 0.1671, 0.5233], ["Si", 0.3331, 0.5008, 0.5237], ["Si", 0.4993, 0.8338, 0.5244], ["Si", 0.5003, 0.3335, 0.5234], ["Si", 0.6661, 0.6667, 0.5233], ["Si", 0.8331, 0.9997, 0.5228], ["Si", 0.6666, 0.1665, 0.5235], ["Si", 0.8331, 0.5, 0.5232], ["Si", 0.0001, 0.8333, 0.5233], ["Si", 0.0006, 0.3339, 0.5239], ["C", 0.1667, 0.5, 0.5104], ["C", 0.3333, 0.8333, 0.5104], ["C", 0.1667, 1.0, 0.5104], ["C", 0.3333, 0.3333, 0.5104], ["C", 0.5, 0.6667, 0.5104], ["C", 0.5, 0.1667, 0.5104], ["C", 0.6667, 0.5, 0.5104], ["C", 0.8333, 0.8333, 0.5104], ["C", 0.6667, 1.0, 0.5104], ["C", 0.8333, 0.3333, 0.5104], ["C", 0.0, 0.6667, 0.5104], ["C", 0.0, 0.1667, 0.5104], ["Si", 0.1667, 0.5, 0.4706], ["Si", 0.3333, 0.8333, 0.4706], ["Si", 0.1667, 1.0, 0.4706], ["Si", 0.3333, 0.3333, 0.4706], ["Si", 0.5, 0.6667, 0.4706], ["Si", 0.5, 0.1667, 0.4706], ["Si", 0.6667, 0.5, 0.4706], ["Si", 0.8333, 0.8333, 0.4706], ["Si", 0.6667, 1.0, 0.4706], ["Si", 0.8333, 0.3333, 0.4706], ["Si", 0.0, 0.6667, 0.4706], ["Si", 0.0, 0.1667, 0.4706], ["C", 0.1667, 0.6667, 0.4573], ["C", 0.3333, 0.0, 0.4573], ["C", 0.1667, 0.1667, 0.4573], ["C", 0.3333, 0.5, 0.4573], ["C", 0.5, 0.8333, 0.4573], ["C", 0.5, 0.3333, 0.4573], ["C", 0.6667, 0.6667, 0.4573], ["C", 0.8333, 0.0, 0.4573], ["C", 0.6667, 0.1667, 0.4573], ["C", 0.8333, 0.5, 0.4573], ["C", 0.0, 0.8333, 0.4573], ["C", 0.0, 0.3333, 0.4573], ["Si", 0.1667, 0.6667, 0.4176], ["Si", 0.3333, 0.0, 0.4176], ["Si", 0.1667, 0.1667, 0.4176], ["Si", 0.3333, 0.5, 0.4176], ["Si", 0.5, 0.8333, 0.4176], ["Si", 0.5, 0.3333, 0.4176], ["Si", 0.6667, 0.6667, 0.4176], ["Si", 0.8333, 0.0, 0.4176], ["Si", 0.6667, 0.1667, 0.4176], ["Si", 0.8333, 0.5, 0.4176], ["Si", 0.0, 0.8333, 0.4176], ["Si", 0.0, 0.3333, 0.4176], ["C", 1.0, 0.5, 0.4045], ["C", 0.1667, 0.8333, 0.4045], ["C", 0.0, 0.0, 0.4045], ["C", 0.1667, 0.3333, 0.4045], ["C", 0.3333, 0.6667, 0.4045], ["C", 0.3333, 0.1667, 0.4045], ["C", 0.5, 0.5, 0.4045], ["C", 0.6667, 0.8333, 0.4045], ["C", 0.5, 1.0, 0.4045], ["C", 0.6667, 0.3333, 0.4045], ["C", 0.8333, 0.6667, 0.4045], ["C", 0.8333, 0.1667, 0.4045], ["Si", 1.0, 0.5, 0.3646], ["Si", 0.1667, 0.8333, 0.3646], ["Si", 0.0, 0.0, 0.3646], ["Si", 0.1667, 0.3333, 0.3646], ["Si", 0.3333, 0.6667, 0.3646], ["Si", 0.3333, 0.1667, 0.3646], ["Si", 0.5, 0.5, 0.3646], ["Si", 0.6667, 0.8333, 0.3646], ["Si", 0.5, 1.0, 0.3646], ["Si", 0.6667, 0.3333, 0.3646], ["Si", 0.8333, 0.6667, 0.3646], ["Si", 0.8333, 0.1667, 0.3646], ["C", 0.1667, 0.6667, 0.3514], ["C", 0.3333, 0.0, 0.3514], ["C", 0.1667, 0.1667, 0.3514], ["C", 0.3333, 0.5, 0.3514], ["C", 0.5, 0.8333, 0.3514], ["C", 0.5, 0.3333, 0.3514], ["C", 0.6667, 0.6667, 0.3514], ["C", 0.8333, 0.0, 0.3514], ["C", 0.6667, 0.1667, 0.3514], ["C", 0.8333, 0.5, 0.3514], ["C", 0.0, 0.8333, 0.3514], ["C", 0.0, 0.3333, 0.3514], ["H", 0.1667, 0.6667, 0.3288], ["H", 0.3333, 0.0, 0.3288], ["H", 0.1667, 0.1667, 0.3288], ["H", 0.3333, 0.5, 0.3288], ["H", 0.5, 0.8333, 0.3288], ["H", 0.5, 0.3333, 0.3288], ["H", 0.6667, 0.6667, 0.3288], ["H", 0.8333, 0.0, 0.3288], ["H", 0.6667, 0.1667, 0.3288], ["H", 0.8333, 0.5, 0.3288], ["H", 0.0, 0.8333, 0.3288], ["H", 0.0, 0.3333, 0.3288], ["Si", 0.0005, 0.4999, 0.9994], ["Si", 0.1677, 0.8379, 0.0006], ["Si", 0.9978, 0.0002, 0.0011], ["Si", 0.1658, 0.3337, 0.0018], ["Si", 0.3337, 0.6636, 0.001], ["Si", 0.3349, 0.1668, 0.0017], ["Si", 0.4963, 0.4946, 0.0007], ["Si", 0.6616, 0.8271, 0.9999], ["Si", 0.4995, 0.9938, 0.9994], ["Si", 0.6646, 0.3313, 0.9994], ["Si", 0.838, 0.6666, 0.999], ["Si", 0.8293, 0.1632, 0.9982], ["C", 0.1673, 0.6682, 0.0122], ["C", 0.3356, 0.9994, 0.0135], ["C", 0.1662, 0.1663, 0.014], ["C", 0.3332, 0.4996, 0.0146], ["C", 0.4983, 0.8297, 0.014], ["C", 0.5008, 0.3321, 0.0138], ["C", 0.6681, 0.6629, 0.012], ["C", 0.8297, 0.9969, 0.0125], ["C", 0.6641, 0.1645, 0.0122], ["C", 0.8332, 0.4983, 0.0124], ["C", 0.9997, 0.8334, 0.0136], ["C", 0.9966, 0.3316, 0.0126], ["Si", 0.1669, 0.6672, 0.0527], ["Si", 0.3341, 0.9997, 0.053], ["Si", 0.1664, 0.1666, 0.0533], ["Si", 0.3336, 0.5003, 0.0536], ["Si", 0.4996, 0.8327, 0.0532], ["Si", 0.5003, 0.333, 0.0532], ["Si", 0.6674, 0.6659, 0.0524], ["Si", 0.8325, 0.9994, 0.0525], ["Si", 0.666, 0.1662, 0.0523], ["Si", 0.8331, 0.4994, 0.0525], ["Si", 0.9996, 0.8331, 0.0531], ["Si", 0.9985, 0.3328, 0.0526], ["C", 0.1667, 0.5, 0.0661], ["C", 0.3333, 0.8333, 0.0661], ["C", 0.1667, 1.0, 0.0661], ["C", 0.3333, 0.3333, 0.0661], ["C", 0.5, 0.6667, 0.0661], ["C", 0.5, 0.1667, 0.0661], ["C", 0.6667, 0.5, 0.0661], ["C", 0.8333, 0.8333, 0.0661], ["C", 0.6667, 1.0, 0.0661], ["C", 0.8333, 0.3333, 0.0661], ["C", 0.0, 0.6667, 0.0661], ["C", 0.0, 0.1667, 0.0661], ["Si", 0.1667, 0.5, 0.1059], ["Si", 0.3333, 0.8333, 0.1059], ["Si", 0.1667, 1.0, 0.1059], ["Si", 0.3333, 0.3333, 0.1059], ["Si", 0.5, 0.6667, 0.1059], ["Si", 0.5, 0.1667, 0.1059], ["Si", 0.6667, 0.5, 0.1059], ["Si", 0.8333, 0.8333, 0.1059], ["Si", 0.6667, 1.0, 0.1059], ["Si", 0.8333, 0.3333, 0.1059], ["Si", 0.0, 0.6667, 0.1059], ["Si", 0.0, 0.1667, 0.1059], ["C", 0.1667, 0.6667, 0.1192], ["C", 0.3333, 0.0, 0.1192], ["C", 0.1667, 0.1667, 0.1192], ["C", 0.3333, 0.5, 0.1192], ["C", 0.5, 0.8333, 0.1192], ["C", 0.5, 0.3333, 0.1192], ["C", 0.6667, 0.6667, 0.1192], ["C", 0.8333, 0.0, 0.1192], ["C", 0.6667, 0.1667, 0.1192], ["C", 0.8333, 0.5, 0.1192], ["C", 0.0, 0.8333, 0.1192], ["C", 0.0, 0.3333, 0.1192], ["Si", 0.1667, 0.6667, 0.1589], ["Si", 0.3333, 0.0, 0.1589], ["Si", 0.1667, 0.1667, 0.1589], ["Si", 0.3333, 0.5, 0.1589], ["Si", 0.5, 0.8333, 0.1589], ["Si", 0.5, 0.3333, 0.1589], ["Si", 0.6667, 0.6667, 0.1589], ["Si", 0.8333, 0.0, 0.1589], ["Si", 0.6667, 0.1667, 0.1589], ["Si", 0.8333, 0.5, 0.1589], ["Si", 0.0, 0.8333, 0.1589], ["Si", 0.0, 0.3333, 0.1589], ["C", 1.0, 0.5, 0.172], ["C", 0.1667, 0.8333, 0.172], ["C", 0.0, 0.0, 0.172], ["C", 0.1667, 0.3333, 0.172], ["C", 0.3333, 0.6667, 0.172], ["C", 0.3333, 0.1667, 0.172], ["C", 0.5, 0.5, 0.172], ["C", 0.6667, 0.8333, 0.172], ["C", 0.5, 1.0, 0.172], ["C", 0.6667, 0.3333, 0.172], ["C", 0.8333, 0.6667, 0.172], ["C", 0.8333, 0.1667, 0.172], ["Si", 1.0, 0.5, 0.2119], ["Si", 0.1667, 0.8333, 0.2119], ["Si", 0.0, 0.0, 0.2119], ["Si", 0.1667, 0.3333, 0.2119], ["Si", 0.3333, 0.6667, 0.2119], ["Si", 0.3333, 0.1667, 0.2119], ["Si", 0.5, 0.5, 0.2119], ["Si", 0.6667, 0.8333, 0.2119], ["Si", 0.5, 1.0, 0.2119], ["Si", 0.6667, 0.3333, 0.2119], ["Si", 0.8333, 0.6667, 0.2119], ["Si", 0.8333, 0.1667, 0.2119], ["C", 0.1667, 0.6667, 0.2251], ["C", 0.3333, 0.0, 0.2251], ["C", 0.1667, 0.1667, 0.2251], ["C", 0.3333, 0.5, 0.2251], ["C", 0.5, 0.8333, 0.2251], ["C", 0.5, 0.3333, 0.2251], ["C", 0.6667, 0.6667, 0.2251], ["C", 0.8333, 0.0, 0.2251], ["C", 0.6667, 0.1667, 0.2251], ["C", 0.8333, 0.5, 0.2251], ["C", 0.0, 0.8333, 0.2251], ["C", 0.0, 0.3333, 0.2251], ["H", 0.1667, 0.6667, 0.2476], ["H", 0.3333, 0.0, 0.2476], ["H", 0.1667, 0.1667, 0.2476], ["H", 0.3333, 0.5, 0.2476], ["H", 0.5, 0.8333, 0.2476], ["H", 0.5, 0.3333, 0.2476], ["H", 0.6667, 0.6667, 0.2476], ["H", 0.8333, 0.0, 0.2476], ["H", 0.6667, 0.1667, 0.2476], ["H", 0.8333, 0.5, 0.2476], ["H", 0.0, 0.8333, 0.2476], ["H", 0.0, 0.3333, 0.2476], ["O", 0.6931, 0.8403, 0.8066], ["O", 0.0927, 0.1083, 0.7187], ["Ge", 0.2356, 0.7259, 0.8992], ["Ge", 0.9415, 0.4169, 0.6644], ["O", 0.0109, 0.0065, 0.9664], ["O", 0.32, 0.6896, 0.7198], ["O", 0.6986, 0.0931, 0.8174], ["O", 0.8398, 0.5021, 0.9186], ["O", 0.9951, 0.0109, 0.6088], ["Ge", 0.8481, 0.5132, 0.7856], ["O", 0.1457, 0.4124, 0.7861], ["O", 0.3894, 0.9815, 0.7274], ["O", 0.2613, 0.8335, 0.8688], ["O", 0.1209, 0.4658, 0.6568], ["O", 0.6656, 0.2357, 0.7275], ["Ge", 0.2406, 0.424, 0.8829], ["O", 0.0108, 0.5165, 0.9648], ["O", 0.4473, 0.6019, 0.7831], ["Ge", 0.0293, 0.928, 0.73], ["O", 0.927, 0.9587, 0.8966], ["Ge", 0.1701, 0.0182, 0.9526], ["O", 0.7324, 0.5209, 0.7237], ["Ge", 0.7686, 0.9839, 0.8309], ["O", 0.1851, 0.5542, 0.8845], ["O", 0.6344, 0.8048, 0.9661], ["O", 0.8257, 0.1447, 0.6097], ["Ge", 0.97, 0.6654, 0.6268], ["O", 0.6748, 0.9464, 0.9222], ["O", 0.423, 0.7895, 0.8248], ["O", 0.992, 0.5191, 0.6104], ["O", 0.5431, 0.6236, 0.7215], ["O", 0.9202, 0.1954, 0.9121], ["O", 0.9361, 0.4117, 0.7017], ["Ge", 0.3922, 0.5956, 0.7024], ["O", 0.0822, 0.8256, 0.709], ["Ge", 0.5164, 0.7785, 0.7954], ["O", 0.5812, 0.2669, 0.8307], ["Ge", 0.1223, 0.8283, 0.784], ["Ge", 0.5403, 0.5396, 0.9006], ["O", 0.5497, 0.3863, 0.911], ["Ge", 0.5094, 0.8318, 0.9453], ["O", 0.5301, 0.0329, 0.6139], ["Ge", 0.1401, 0.8552, 0.6737], ["O", 0.1869, 0.3355, 0.6115], ["O", 0.689, 0.9304, 0.864], ["O", 0.9925, 0.8171, 0.6522], ["Be", 0.8529, 0.8256, 0.6623], ["O", 0.4098, 0.6436, 0.667], ["Be", 0.0609, 0.2094, 0.8466], ["O", 0.5502, 0.1918, 0.6636], ["O", 0.7005, 0.2111, 0.9166], ["O", 0.3436, 0.6542, 0.9651], ["Be", 0.8261, 0.248, 0.8953], ["O", 0.7372, 0.6926, 0.6766], ["O", 0.471, 0.4727, 0.9667], ["Ge", 0.7351, 0.2501, 0.8345], ["Be", 0.7779, 0.1226, 0.9345], ["Ge", 0.8131, 0.4144, 0.7245], ["O", 0.8815, 0.3981, 0.8113], ["Ge", 0.3156, 0.422, 0.7858], ["O", 0.3155, 0.3201, 0.7572], ["Ge", 0.3984, 0.1954, 0.6726], ["O", 0.8326, 0.2888, 0.8644], ["O", 0.2007, 0.7448, 0.7648], ["O", 0.6666, 0.4621, 0.7869], ["O", 0.1768, 0.0836, 0.9191], ["O", 0.6547, 0.3351, 0.9651], ["Ge", 0.7412, 0.8798, 0.8952], ["Ge", 0.3282, 0.4796, 0.949], ["Ge", 0.2681, 0.7957, 0.8341], ["O", 0.3398, 0.1833, 0.611], ["O", 0.4928, 0.4938, 0.6104], ["Ge", 0.8402, 0.9979, 0.6248], ["O", 0.9064, 0.4591, 0.7567], ["O", 0.256, 0.4105, 0.7056], ["O", 0.2346, 0.0419, 0.6703], ["O", 0.13, 0.3759, 0.8413], ["O", 0.8409, 0.8274, 0.7316], ["Ge", 0.0768, 0.4537, 0.8161], ["O", 0.3733, 0.3355, 0.6604], ["O", 0.3233, 0.6669, 0.613], ["O", 0.9418, 0.6969, 0.792], ["O", 0.1741, 0.3507, 0.9679], ["O", 0.8254, 0.6634, 0.6092], ["O", 0.4614, 0.172, 0.7736], ["O", 0.698, 0.6979, 0.8919], ["O", 0.3287, 0.1581, 0.9672], ["Ge", 0.3585, 0.8214, 0.7445], ["O", 0.4582, 0.6082, 0.9234], ["Ge", 0.4884, 0.1615, 0.7377], ["O", 0.9123, 0.5605, 0.6583], ["Ge", 0.2538, 0.27, 0.7234], ["O", 0.398, 0.8194, 0.9163], ["O", 0.1217, 0.629, 0.8226], ["Ge", 0.2651, 0.6378, 0.6478], ["O", 0.1351, 0.2268, 0.8754], ["O", 0.5092, 0.876, 0.7664], ["O", 0.6743, 0.3339, 0.6105], ["O", 0.095, 0.7277, 0.9175], ["O", 0.8485, 0.9664, 0.6594], ["Ge", 0.6506, 0.1936, 0.6329], ["Ge", 0.9653, 0.6211, 0.943], ["O", 0.6859, 0.8469, 0.6102], ["Ge", 0.7208, 0.6708, 0.7116], ["O", 0.418, 0.4841, 0.8715], ["Ge", 0.3439, 0.34, 0.6243], ["O", 0.1375, 0.8067, 0.611], ["O", 0.8038, 0.245, 0.6546], ["O", 0.1116, 0.9576, 0.7632], ["O", 0.3772, 0.3395, 0.8104], ["O", 0.1639, 0.8565, 0.9654], ["O", 0.9534, 0.0841, 0.83], ["O", 0.4937, 0.9671, 0.9652], ["O", 0.8191, 0.1546, 0.9649], ["O", 0.2379, 0.773, 0.6636], ["Ge", 0.6762, 0.3533, 0.9291], ["O", 0.8608, 0.6727, 0.9641], ["Ge", 0.0513, 0.137, 0.9079], ["Ge", 0.5149, 0.3053, 0.8001], ["O", 0.2253, 0.3643, 0.9185], ["O", 0.2311, 0.9116, 0.8135], ["O", 0.4038, 0.2345, 0.712]]}, "definitions": "The barrier for holes is the channel's valence edge less the insulator's, and that for electrons is the insulator's conduction edge less the channel's. By our own rule, the glass's valence edge passes over one filled level for every 20 anions, which in oxides usually puts it 0.2 to 0.7 eV under the highest, and with nitrogen can put it further. Its conduction edge passes over up to as many empty levels that are spread over fewer than ten atoms.", "run_times": ["r²SCAN and HSE06 on the channel's crystal (8 atoms): 8 s on 16 vCPUs (Intel Xeon).", "melt, quench and vibrations of the glass with PET-MAD, 6 runs (116 atoms): 1,809 to 2,325 s each on 4 vCPUs (AMD EPYC).", "r²SCAN relaxation of the glass in the DFT code, 6 runs (116 atoms): 219 to 314 s each on 16 vCPUs (Intel Xeon).", "levels of the glass in the DFT code, once with HSE06 and twice with dielectric-dependent PBE0, 6 runs (116 atoms): 659 to 885 s each on 16 vCPUs (Intel Xeon).", "melt and quench of the insulator on the channel with PET-MAD, 10 runs (290 atoms): 840 to 2,121 s each on 16 vCPUs (AMD EPYC, Intel Xeon).", "r²SCAN relaxation of the stack in the DFT code, 10 runs (386 atoms): 261 to 732 s each on 16 vCPUs (Intel Xeon)."]}